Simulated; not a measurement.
{"formula": "Ag3InGa9", "space_group": "C2/m", "property": "relaxed structure and formation energy", "method": {"name": "r²SCAN", "program": "dft", "known_error": "On alloys and other crystals with few anions or none in our tests, it missed measured formation enthalpies by 0.05 eV per atom and volumes by 1.5% on average. Its competing phases and elements may have used any of our builds. Put on one zero, their energies agreed within 0.13 meV per atom in nine of ten, but about one magnetic run in fifty ended in another state."}, "notes": ["DFT took every step of the relaxation. No distortion of lower symmetry was looked for, except any that an order of spins or orbitals brings, so the crystal may be unstable against one.", "The hull is built from a list of measured and predicted phases of these elements, in the same method. Most of those were relaxed by a learned potential and then loosely by DFT, which in a few left the potential's cell as it was.", "In our tests the cohesive energies of 22 transition metals missed by 0.4 eV per atom on average, and a compound carries its elements' errors in proportion.", "The states at the Fermi level are averaged over about 0.1 eV.", "A label such as Ag1 counts that element's sites, in the structure's order.", "The formation energy is relative to fcc Ag, tetragonal In and α-Ga.", "Our list of phases has no other structure of this formula, so none was compared."], "caution": "Some of these results are doubtful; see the notes after them.", "structure": {"cell": {"a": 5.337, "b": 15.674, "c": 6.588, "beta": 114.63}, "sites": [["Ag", "2a", 0, 0, 0], ["Ag", "4f", 0.25, 0.25, 0.5], ["In", "2d", 0, 0.5, 0.5], ["Ga", "2b", 0, 0.5, 0], ["Ga", "8j", 0.1218, 0.1161, 0.7239], ["Ga", "8j", 0.1867, 0.3224, 0.8582]], "relaxed_in": "r²SCAN", "before_relaxation": {"source": "a calculated one from the Alexandria database", "space_group": "C2/m", "cell": {"a": 5.448, "b": 14.759, "c": 6.938, "beta": 112.7}, "sites": [["Ag", "2a", 0, 0, 0], ["Ag", "4f", 0.25, 0.25, 0.5], ["In", "2d", 0, 0.5, 0.5], ["Ga", "2b", 0, 0.5, 0], ["Ga", "8j", 0.1057, 0.1085, 0.714], ["Ga", "8j", 0.1727, 0.3218, 0.8573]]}}, "values": {"formation_energy_eV_per_atom": 0.149, "energy_above_hull_meV_per_atom": 166, "cohesive_energy_eV_per_atom": 2.66, "band_gap_eV": 0.0, "states_at_fermi_level_per_eV_per_atom": 0.36, "unenhanced_sommerfeld_coefficient_mJ_per_K2_per_mol_of_atoms": 0.84, "density_g_per_cm3": 7.07, "volume_Å3_per_atom": 19.27, "magnetic_order": "none", "dimensions_of_bonding": 3, "is_polar": false, "nearest_neighbours_Å": {"Ag–Ag": 2.67, "Ag–Ga": 2.67, "Ga–Ga": 2.68, "Ag–In": 3.26}, "neighbours": {"Ag1": "10 Ga (2 at 2.67, 4 at 2.83 and 4 at 3.18 Å) and 2 In at 3.26 Å [distorted icosahedron]", "Ag2": "2 Ag at 2.67 Å and 8 Ga at 2.76 to 2.84 Å", "In": "2 Ag at 3.26 Å and 14 Ga at 3.29 to 3.52 Å", "Ga1": "2 Ag at 2.67 Å, 8 Ga (4 at 2.76 and 4 at 3.22 Å) and 2 In at 3.29 Å [distorted icosahedron]", "Ga2": "5 Ga at 2.68 to 2.97 Å, 3 Ag (1 at 2.81, 1 at 2.83 and 1 at 2.84 Å) and 2 In at 3.47 and 3.52 Å [1 more Ga at 3.33 Å]", "Ga3": "10 Ga at 2.68 to 3.50 Å, 3 Ag (1 at 2.76, 1 at 2.78 and 1 at 3.18 Å) and 1 In at 3.51 Å"}, "lowest_mixture_of_other_formulas": [{"formula": "Ga", "share_of_atoms": 0.692}, {"formula": "Ag3In", "space_group": "Pmmn", "share_of_atoms": 0.308, "formation_energy_eV_per_atom": -0.054, "structure_is_by_analogy": true}], "energy_above_that_mixture_meV_per_atom": 166, "lower_form_from_a_second_start": {"space_group": "C2/m", "cell": {"a": 5.685, "b": 12.928, "c": 7.241, "beta": 113.4}, "sites": [["Ag", "2a", 0, 0, 0], ["Ag", "4f", 0.25, 0.25, 0.5], ["In", "2d", 0, 0.5, 0.5], ["Ga", "2b", 0, 0.5, 0], ["Ga", "8j", 0.1088, 0.1059, 0.7131], ["Ga", "8j", 0.1747, 0.3237, 0.8528]]}}, "notes_on_the_results": {"notes": ["Started from a learned potential's guess instead, DFT relaxes the crystal into another form, with space group C2/m and 18.79 Å³ per atom, which is 11 meV per atom lower, and which the energy above the hull doesn't count.", "Neighbours in that form: Ag1 has 10 Ga (4 at 2.76, 2 at 2.84 and 4 at 2.86 Å) and 2 In at 3.61 Å [icosahedron]. Ag2 has 8 Ga at 2.73 to 2.91 Å, 2 Ag at 2.84 Å and 2 In at 3.53 Å [icosahedron]. In has 14 Ga at 3.27 to 3.62 Å and 6 Ag (4 at 3.53 and 2 at 3.61 Å). Ga1 has 8 Ga (4 at 2.73 and 4 at 2.86 Å) and 2 Ag at 2.84 Å. Ga2 has 7 Ga at 2.73 to 3.15 Å, 3 Ag (1 at 2.73, 1 at 2.74 and 1 at 2.76 Å) and 2 In at 3.45 and 3.46 Å. Ga3 has 6 Ga at 2.73 to 3.15 Å, 3 Ag (1 at 2.86, 1 at 2.89 and 1 at 2.91 Å) and 1 In at 3.27 Å.", "The other values and the later notes are of the crystal, and not of that form.", "No moments survive from a start with parallel spins."]}, "run_times": {"relaxation_and_ground_state": ["The learned potential PET-MAD, first guess at the structure, which DFT may not use (13 atoms): 17 s on 4 vCPUs (Intel Xeon).", "r²SCAN single point, 4 runs (13 atoms): from 26 s (180 k-points, light settings) to 32 s (48 k-points, spin-polarised) on 4 vCPUs (Intel Xeon), summing to 1.9 min.", "r²SCAN single point, 3 runs (13 atoms): from 19 s (180 k-points, spin-polarised, light settings) to 25 s (160 k-points, spin-polarised, light settings) on 16 vCPUs (Intel Xeon), summing to 64 s.", "r²SCAN relaxation, 6 runs (13 atoms): from 18 s (60 k-points, 7 steps) to 51 s (192 k-points, 11 steps) on 16 vCPUs (Intel Xeon), summing to 3.6 min.", "r²SCAN single point with band energies (13 atoms, 192 k-points, bands at 296 k-points): 40 s on 16 vCPUs (Intel Xeon).", "Together these used 94 vCPU-minutes."]}}